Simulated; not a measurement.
{"formula": "C9H9BN6O3", "space_group": "P6_3/m", "property": "refractive index and optical absorption", "method": {"name": "r²SCAN+rVV10 by independent particles, moved to HSE06's gap, without excitons, local fields, phonons or spin–orbit coupling", "program": "dft", "known_error": "In our tests on three crystals of molecules or rare-gas atoms the refractive index was 6 to 9% too high, partly because their relaxed cells are denser than the measured ones."}, "notes": ["Local fields, which are strong in a molecule or a molecular ion, would lower the index most along its bonds, and can halve the birefringence, though they hardly changed a carbonate's.", "The onsets rest on HSE06's gap, which is too narrow in such crystals, and leave out excitons, which lower a real edge and so take back much of that error, or reverse it. In our two tests, that gap lay 0.3 and 0.4 eV above the measured edge of absorption.", "The remaining notes are on the crystal's structure and ground state.", "A measured crystal that otherwise matches it is reported with a distortion to a lower symmetry, which the calculated one lacks.", "In a crystal of molecules, the gap in r²SCAN+rVV10 was typically 35 to 45% narrower than by G₀W₀ in our tests."], "structure": {"cell": {"a": 10.037, "c": 6.119}, "sites": [["C", "6h", 0.2988, 0.1072, 0.25], ["C", "6h", 0.367, 0.2636, 0.25], ["C", "6h", 0.5386, 0.1866, 0.25], ["H", "6h", 0.0191, 0.6757, 0.25], ["H", "6h", 0.1411, 0.4644, 0.25], ["H", "6h", 0.1776, 0.0234, 0.25], ["B", "2c", "1/3", "2/3", 0.25], ["O", "6h", 0.2543, 0.5094, 0.25], ["N", "6h", 0.4063, 0.0595, 0.25], ["N", "6h", 0.5233, 0.3151, 0.25]], "relaxed_in": "r²SCAN+rVV10", "starting_structure": "a measured one from the Crystallography Open Database"}, "values": {"refractive_index_at_long_wavelengths": 1.77, "electronic_permittivity": 3.14, "refractive_index_at_589_nm": 1.82, "refractive_index_at_589_nm_by_polarisation": {"across c": 1.97, "along c": 1.48}, "birefringence_at_long_wavelengths": 0.439, "birefringence_at_589_nm": 0.494, "abbe_number": 21, "onset_of_direct_absorption_at_1_per_μm_eV": 4.61, "onset_above_band_gap_eV": 0.12, "onset_of_direct_absorption_at_10_per_μm_eV": 4.68, "direct_absorption_at_589_nm_per_μm": 0, "efficiency_of_an_ideal_solar_cell_0.5_μm_thick_by_direct_absorption_percent": 0.0}, "ground_state": {"method": "r²SCAN+rVV10", "program": "dft", "energy_above_hull_meV_per_atom": 195, "magnetic_order": "none"}, "notes_on_the_results": {"notes": ["Every transition is moved up by 0.77 eV, which makes the least direct gap 4.49 eV, as in HSE06. That is also its band gap.", "The transition across r²SCAN+rVV10's least direct gap, at K, is forbidden or nearly so: its Kane energy 2|p|²/m is under 0.01 eV. The first transition at that point whose mean Kane energy is 1 eV or more lies 0.24 eV higher.", "Some polarisation reaches 1 per μm at 4.59 eV, and at 4.83 eV all of them do, a spread of 0.24 eV. By axis, it is first reached at 4.59 eV across c and 4.83 eV along c.", "Up to 11 eV, the mean ε₂, smoothed by 0.1 eV, has peaks of 8.1 at 5.1 eV, 2.7 at 7.6 eV, 1.6 at 8.9 eV and 1.7 at 10.4 eV.", "The remaining notes are on the crystal's structure and ground state.", "Its volume ends 5% smaller than in the measured structure from which it began. The calculation leaves out thermal and zero-point expansion.", "The crystal's relaxation began in space group P-3 with 56 atoms in the primitive cell, and ended within 0.03 Å of the higher symmetry of space group P6_3/m."]}, "run_times": {"this_property": ["HSE06 single point with band energies (56 atoms, 9 k-points, bands at 3 k-points): 22 s on 16 vCPUs (AMD EPYC).", "r²SCAN+rVV10 single point with independent-particle optics (56 atoms, 36 k-points, 228 bands, k·p interpolation between the k-points): 37 s on 16 vCPUs (AMD EPYC).", "r²SCAN+rVV10 single point with independent-particle optics (56 atoms, 36 k-points, 1 k-point for the optics, 84 empty bands): 24 s on 16 vCPUs (AMD EPYC).", "Together these used 22 vCPU-minutes."]}}